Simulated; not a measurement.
{"formula": "AgZn3GaS5", "space_group": "P1", "property": "point defect", "of": {"defect": "Al on Zn's site", "site": ["Zn", "1a", 0.497, 0.3434, 0.9973]}, "method": {"name": "DD-RSH-CAM supercell at one k-point, with the atoms held where r²SCAN left them after a search in PBEsol, and corrected for its size", "program": "VASP 6.6.1, with our DFT code for the band gap and the permittivities, and pydefect 0.10.1 for the correction", "known_error": "Seventeen donors' levels were 0.19 eV from measured ones on average, but the six deeper than 0.1 eV were 0.4 off and the worst 1.7."}, "notes": ["Only the nearest neighbours are listed, so longer bonds may be left out.", "A shallow level's depth isn't the hybrid's own, since the model takes its mass and permittivity from the study in r²SCAN.", "The remaining notes are on the crystal's structure and ground state.", "r²SCAN puts Cu's and Ag's filled d levels too high, so such a compound's gap is typically 0.6 to 1.1 eV too narrow, and can close."], "structure": {"cell": {"a": 6.339, "b": 6.667, "c": 10.193, "alpha": 70.97, "beta": 90, "gamma": 89.96}, "sites": [["Ag", "1a", 0, 0, 0], ["Ag", "1a", 0.4981, 0.1329, 0.4015], ["Zn", "1a", 0.0056, 0.7866, 0.407], ["Zn", "1a", 0.0064, 0.4077, 0.1982], ["Zn", "1a", 0.497, 0.3434, 0.9973], ["Zn", "1a", 0.5087, 0.9243, 0.8072], ["Zn", "1a", 0.512, 0.5241, 0.6027], ["Zn", "1a", 1.0029, 0.596, 0.8029], ["Ga", "1a", 0.0052, 0.1915, 0.6002], ["Ga", "1a", 0.5057, 0.7268, 0.2027], ["S", "1a", 0.1007, 0.1283, 0.4016], ["S", "1a", 0.1356, 0.5154, 0.6051], ["S", "1a", 0.1349, 0.3567, 1.0011], ["S", "1a", 0.1393, 0.9303, 0.784], ["S", "1a", 0.1457, 0.7206, 0.2161], ["S", "1a", 0.6025, 0.9985, 0.0085], ["S", "1a", 0.6338, 0.6, 0.7976], ["S", "1a", 0.6369, 0.7737, 0.4], ["S", "1a", 0.6377, 0.4181, 0.1877], ["S", "1a", 0.6456, 0.1926, 0.6179]], "relaxed_in": "r²SCAN", "starting_structure": "a calculated one from the Materials Project"}, "values": {"host_band_gap_eV": 3.51, "stable_charges": [1, 0], "transition_levels": [{"charges": "+1/0", "above_valence_band_eV": 3.47, "below_conduction_band_eV": 0.04, "kind": "shallow donor"}]}, "ground_state": {"method": "r²SCAN", "program": "our DFT code", "energy_above_hull_meV_per_atom": 13, "magnetic_order": "none"}, "notes_on_the_results": {"notes": ["Charges from +1 to −1 were calculated, in a supercell of 80 atoms whose images lie 12.0 Å apart. There, at one mean-value k-point, away from Γ, VASP relaxed twelve defect structures with PBEsol, and then, with r²SCAN, the best at each charge that the defect held. A relaxation stops, often at its first step in the second functional, once it is predicted to gain under 4 meV more in the first or 8 meV in the second, and that gain is counted. One that runs out of steps may have up to 50 meV left. The size correction (after Kumagai and Oba) uses a static permittivity of 8.5 to 8.9 by axis. Of three sites it is on the one that is lowest at a charge of +1, by 0.10 and 0.21 eV in PBEsol. Its other charges were started only there, and on another site its levels may differ. Of the six sites that Zn has, only three were calculated.", "VASP then ran DD-RSH-CAM on three of the defect's structures and on the perfect cell, with the atoms held. Those are the states that were stable in r²SCAN or might become so, and the hybrid hasn't tested any other charge. The valence-band top is the perfect cell's highest level, moved by r²SCAN's step from its k-point to the true top, and the gap of 3.5 eV is DD-RSH-CAM's by our DFT code. DD-RSH-CAM's share of exact exchange falls from 100% at short range to 18% at long range, which is the inverse of the crystal's electronic permittivity, and is half way between at 0.4 Å.", "As the Fermi level rises through the gap, the defect's charge goes from +1 to 0. (+1/0) is shallow: no deeper state of its electron was found, and a hydrogen-like model with a calculated band mass of 0.2 free-electron masses binds it by roughly 0.037 eV. No negative state was found to be stable in the gap (though the crossing (+1/−1) lies only 0.11 eV inside the conduction band).", "Counting from the valence-band top, the study from r²SCAN's energies, in HSE06's gap of 2.9 eV, has (+1/0) shallow, about 0.037 eV from the conduction-band bottom by a hydrogen-like model.", "At a charge of +1, it has 4 S at 2.24 to 2.29 Å, where Zn had 4 S at 2.30 to 2.36 Å.", "In DD-RSH-CAM some of the charge is in a band at a charge of 0, so that state is left out.", "These further numbers aren't settled. A state at a charge of 0 isn't counted, since some of the charge is in a band. If it is counted, then by DD-RSH-CAM's own states, at +1, 0 and −1, (+1/0) lies 0.37 eV inside the conduction band. The energy of so spread an electron depends on the cell. At its one k-point, the perfect crystal's lowest empty level lies 0.83 eV above the conduction-band bottom, and the electron gains up to 0.27 eV by exchange with itself."]}, "run_times": {"this_property": ["Our DFT code, r²SCAN DFPT permittivity and Born charges with their ground state (20 atoms, 36 k-points, further k-points of its own for the field's response): 2.6 min on 16 vCPUs (AMD EPYC).", "Our DFT code, RPA@r²SCAN dielectric matrix at one q-point with its ground state (20 atoms, 2 k-points, 1,699 empty bands, 150 eV screening cutoff): 66 s on 16 vCPUs (AMD EPYC).", "Our DFT code, DD-RSH-CAM single point (20 atoms, 24 k-points): 6.9 min on 16 vCPUs (AMD EPYC).", "Our DFT code, r²SCAN single point (20 atoms, 24 k-points): 15 s on 4 vCPUs (AMD EPYC 9R45).", "Our DFT code, HSE06 single point (20 atoms, 24 k-points): 3.4 min on 16 vCPUs (AMD EPYC).", "Our DFT code, r²SCAN single point with band energies (20 atoms, 75 k-points, bands at 4 k-points): 51 s on 4 vCPUs (AMD EPYC 9R45).", "Our DFT code, r²SCAN DFPT Γ-point phonons, permittivity and Born charges with their ground state (20 atoms, 36 k-points, further k-points of its own for the field's response): 3.8 min on 16 vCPUs (AMD EPYC).", "pydefect, finite-size charge corrections, 16 runs: 2 to 3 s each on 4 vCPUs, summing to 34 s.", "Its runs, timed or not, include those on the perfect crystal, and the semilocal search for the defect's structures."]}}